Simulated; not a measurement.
{"formula": "Na3BaSr2BiAs2", "space_group": "Amm2", "property": "Bader charges", "method": {"name": "r²SCAN+rVV10, with Bader's analysis of the density", "program": "our DFT code", "known_error": "In our tests on over 100 crystals, our DFT code's and VASP's mean charges of an element differed by 0.01 e in the median, and by about 0.3 e at most, in perchlorates, where our DFT code's match a calculation with all the electrons."}, "notes": ["A Bader charge is not an oxidation state: in a salt it's usually smaller, and in an alloy it also counts how the atoms share the space.", "Our own script averages the atoms' charges, and gives any maximum of the density on a bond between two like atoms of a non-metal or metalloid to those atoms.", "The values leave out spin–orbit coupling.", "The remaining notes are on the crystal's structure and ground state.", "Without spin–orbit coupling, the gap in r²SCAN+rVV10 of a compound of Pb, Bi or Po can be far wider than the real one, as it is in PbTe and Bi₂Te₃.", "With spin–orbit coupling a gap in r²SCAN+rVV10 is usually too narrow, so it needn't be nearer the real one than the gap without."], "structure": {"cell": {"a": 4.758, "b": 14.031, "c": 7.978}, "sites": [["Na", "2a", 0, 0, 0], ["Na", "4d", 0, 0.127, 0.3768], ["Ba", "2b", 0.5, 0, 0.6871], ["Sr", "4e", 0.5, 0.2152, 0.0389], ["Bi", "2b", 0.5, 0, 0.2458], ["As", "4d", 0, 0.1711, 0.7546]], "relaxed_in": "r²SCAN+rVV10", "starting_structure": "a calculated one from the Open Quantum Materials Database"}, "values": {"mean_charges_e": {"Na": 0.77, "Ba": 1.22, "Sr": 1.38, "Bi": -2.1, "As": -2.09}, "mean_basin_volumes_Å3": {"Na": 10.2, "Ba": 30.5, "Sr": 22.7, "Bi": 62.5, "As": 48.7}}, "ground_state": {"method": "r²SCAN+rVV10", "program": "our DFT code", "energy_above_hull_meV_per_atom": 24, "magnetic_order": "none"}, "run_times": {"this_property": ["Our DFT code, r²SCAN+rVV10 single point with Bader charges (9 atoms, 144 k-points): 34 s on 4 vCPUs (Intel Xeon)."]}}